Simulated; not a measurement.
{"property": "core-level binding energies and their shifts (XPS)", "surface": "Si(100)-(2×1), with one Cl on each dimer atom", "species": "The face's own top atoms, with nothing added.", "structure_from": "r²SCAN+rVV10 in our DFT code relaxed it.", "series": ["Core levels of the Cl-ended (100) faces of Si and Ge, changing the share of Ge", "Core levels of Si(100), changing how the surface is ended"], "slab": "The slab was cut from the bulk crystal, with 7 atomic layers and an H-capped back. The lowest 2 layers and their H are held. Here its cell has 56 Si, 16 H and 8 Cl in all, on 1.18 nm².", "definition": "A binding energy is the energy that takes one electron out of that atom's core shell, with the other electrons relaxed and the nuclei held, as in the main line of an X-ray photoelectron spectrum (XPS). It counts from the clean face's vacuum level, with the substrate's own lines held where they are on the clean face, as spectra are aligned in practice. A measured spectrum counts from the sample's Fermi level, and so lies several eV lower, so it's the distances between the lines here, the substrate's included, that compare with one. A shift is this line less the other, so that a positive one is a higher binding energy. Its initial-state part is the change in the depth of the shell's Kohn–Sham level without a hole, and its final-state part is the rest, which is negative where the hole is better screened. Satellites, multiplets and vibrations are left out.", "method": "Plane-wave PAW DFT in VASP 6.6.1, in r²SCAN, HSE06 and PBEsol, all on that one structure, with a cutoff of 450 eV, real-space projectors, Gaussian smearing of 0.05 eV, a shifted 2×2 mesh, and the Coulomb kernel cut off across the vacuum. The PAW files are Si_GW, H and Cl_GW. Each energy is the difference of two self-consistent total energies, with and without the hole (ΔSCF). The hole is spherical and has no spin, and the rest of the core is frozen. The runs have no spin. The electron leaves the slab. Our own classical correction turns the thin slab, with a hole in every cell, into a thick solid with one hole. It treats the hole as a charge in a layered dielectric (after Komsa and Pasquarello, Phys. Rev. Lett. 110, 095505, 2013), whose permittivity is the slab's own answer to a field in r²SCAN. With a hole the bands' fillings are held, with few or no empty bands, so VASP's warnings of too few bands and of their order are expected. The energy is minimised until a step gains under 3 meV, or for at most 16 steps (twice, if those still gain over 30), in PBEsol from the ground state's orbitals, and then in each other functional from the last one's. That aims at the state which grows out of the ground state, though where the hole pulls an empty level down, electrons can drift into it. HSE06 took one point of that mesh, plus r²SCAN's change from there to the whole mesh. Charges are Bader's, from critic2, and count the hole's own. They're only a rough guide to a shift, since a hole makes its atom's basin swell, and the border between two atoms of one element moves easily. A bond here is a distance within about 0.4 Å of the sum of two covalent radii.", "scale": "The calculation gives only differences, so each functional is made to match one measured line of each element, which no shift depends on: Cl 2p3/2 at 207.39 eV in HCl gas (as given by Beach, 1985); Si 2p3/2 at 107.1 eV in SiH4 gas (our estimate from the 107.3 eV that Ozaki et al., 2016 give for Si 2p, which we take for the doublet's centre).", "known_errors": "Our lab check was on bare and ended faces of Si, Ge, diamond and SiC, small organic molecules on Si and Ge, and bare III–V faces. r²SCAN missed 31 measured shifts between two lines of one element in one sample by 0.12 eV on average, or 25% of their mean size (HSE06 by 0.12 eV and PBEsol by 0.14 eV), and by 0.6 at most, and had the right sign in 24 of the 25 of 0.2 eV or more. It missed 6 distances between lines of unlike elements by 0.17 eV on average, or 0.06% (HSE06 by 0.16 eV and PBEsol by 0.24 eV), and by 0.3 at most. In a change of those from one species or surface to another it missed by 0.23 eV, or 25% of the changes' mean size. That met our own marks. On the molecules by which we chose the PAW files, r²SCAN's shifts differed on average from those of all-electron PySCF, whose whole core relaxes, by 0.09 eV for Cl (3%; 7 molecules; 0.03 eV in the final-state part alone) and 0.18 eV for Si (7%; 6 molecules; 0.11 eV in the final-state part alone). In tests on a few insulators and semiconductors, a line moved by 0.03 eV on average and 0.16 at most with the holes twice as far apart, at the same coverage (21 holes, in PBEsol); by 0.03 eV on average and 0.10 at most with a thicker slab (9 holes, in PBEsol); by 0.01 eV on average and 0.08 at most with a finer k-mesh (15 holes, in PBEsol); by 0.03 eV on average and 0.13 at most with a cutoff of 600 eV and exact projectors (9 holes, in r²SCAN). A line also depends on its structure: bonds 0.02 Å shorter moved one molecule's Hf 4f by 0.22 eV.", "substrate": {"about": "Its own lines are of a hole on one atom near the clean slab's middle, which is only 6 Å under its outermost atoms, moved by their initial-state shifts to the mean of that element's atoms there.", "binding_energy_eV": {"Si 2p3/2": {"r²SCAN": 104.93, "HSE06": 105.07, "PBEsol": 105.01}}, "standard_deviation_of_those_atoms'_levels_in_r²SCAN_eV": {"Si": 0.14}, "electronic_permittivity_in_the_slab's_middle_in_r²SCAN": 11.3}, "lines": [{"line": "Cl 2p3/2", "atom": "Cl1", "which_is": "Cl bonded to Si", "atoms_like_it_with_itself": 8, "bond_lengths_ang": {"Si": [2.06]}, "height_over_the_clean_face's_outermost_heavy_atom_ang": 0.0, "binding_energy_eV": {"r²SCAN": 204.56, "HSE06": 204.56, "PBEsol": 204.49}, "in_r²SCAN": {"correction_for_the_hole's_images_already_included_eV": 2.62}}, {"line": "Si 2p3/2", "atom": "Si2", "which_is": "Si bonded to Cl and 3 Si", "atoms_like_it_with_itself": 8, "bond_lengths_ang": {"Cl": [2.06], "Si": [2.35, 2.36, 2.42]}, "height_over_the_clean_face's_outermost_heavy_atom_ang": -1.9, "binding_energy_eV": {"r²SCAN": 105.8, "HSE06": 105.94, "PBEsol": 105.8}, "shifts": [{"from": "the substrate's own line", "eV": {"r²SCAN": 0.87, "HSE06": 0.87, "PBEsol": 0.79}, "initial-state_part_in_r²SCAN_eV": 0.64, "final-state_part_in_r²SCAN_eV": 0.23}], "in_r²SCAN": {"correction_for_the_hole's_images_already_included_eV": 2.45}}, {"line": "Si 2p3/2", "atom": "Si3", "which_is": "Si bonded to 4 Si", "atoms_like_it_with_itself": 8, "bond_lengths_ang": {"Si": [2.35, 2.36, 2.36, 2.37]}, "height_over_the_clean_face's_outermost_heavy_atom_ang": -3.2, "binding_energy_eV": {"r²SCAN": 104.85, "HSE06": 105.0, "PBEsol": 104.94}, "shifts": [{"from": "the substrate's own line", "eV": {"r²SCAN": -0.08, "HSE06": -0.07, "PBEsol": -0.07}, "initial-state_part_in_r²SCAN_eV": -0.13, "final-state_part_in_r²SCAN_eV": 0.05}], "in_r²SCAN": {"correction_for_the_hole's_images_already_included_eV": 2.4}}], "agreement_of_the_functionals": {"shifts_whose_sign_they_agree_on": 1, "shifts_whose_sign_they_disagree_on": 0, "other_shifts_within_0.1_eV_of_zero_in_one_or_more": 1, "their_mean_span": "0.05 eV, or 10% of the shifts' mean size"}, "structure": {"about": "In Å, with z along the outward normal. The atoms with lines are numbered, and the slab's nearest atoms follow.", "cell_ang": [[10.872, 0.0, 0.0], [0.0, 10.872, 0.0], [0.0, 0.0, 21.0]], "atoms": ["Cl1 0.00 0.00 0.00", "Si2 -0.50 0.50 -1.93", "Si3 4.02 4.14 -3.15", "Si 2.72 5.43 -4.63", "Si 1.30 1.42 -3.15", "Si -1.42 -1.30 -3.15", "Si 4.94 5.93 -1.93", "Si 2.22 3.21 -1.93", "Si 5.44 2.71 -4.40", "Si -2.21 2.21 -1.93", "Si -2.71 -0.01 -4.63", "Si 0.01 2.71 -4.63"]}, "run_times": ["the ground state of a slab in VASP, in PBEsol and then r²SCAN, with its answer to a field (80 atoms): 379 s on 16 vCPUs (AMD EPYC).", "the ground state of a slab in VASP, in PBEsol and then r²SCAN and then HSE06 (80 atoms): 547 s on 16 vCPUs (Intel Xeon).", "a core hole of a slab in VASP, in PBEsol and then r²SCAN, 4 runs (80 atoms): 206 to 227 s each on 16 vCPUs (AMD EPYC, Intel Xeon).", "a core hole of a slab in VASP, in PBEsol and then r²SCAN and then HSE06, 4 runs (80 atoms): 411 to 462 s each on 16 vCPUs (AMD EPYC, Intel Xeon)."]}